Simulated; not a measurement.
{"formula": "CsPbCrF6", "space_group": "Imma", "property": "magnetic ground state among collinear orders", "method": {"name": "r²SCAN+U (U = 1 eV on Cr)", "program": "dft", "known_error": "On oxides and halides with a U in our tests, it told rightly whether a magnet has a net moment or is an antiferromagnet in 158 of 184, missed measured ordered moments by 0.3 μB on average, and gave an order to 10 of 11 that really have none. Its competing phases and elements may have used any of our builds. Put on one zero, their energies agreed within 0.13 meV per atom in nine of ten, but about one magnetic run in fifty ended in another state."}, "notes": ["The moments are spins alone, and a site's is that within a sphere whose radius is about 0.4 of its atom's shortest bond.", "The values with spin–orbit coupling rest on a further run, with no atom moved and the spins started along c. All the others leave it out.", "In our tests on five chlorides and bromides, the gap in r²SCAN with a U was up to 1.5 eV too narrow. We have tested no fluoride, whose gap may be several eV too narrow."], "caution": "Some of these results are doubtful; see the notes after them.", "values": {"magnetic_order": "antiferromagnetic", "kind_of_order_is_decided_in_this_method": true, "net_moment_μB_per_formula_unit": 0.0, "site_moments_μB": {"Cr": [2.39, -2.39]}, "with_spin_orbit": {"sizes_of_spin_moments_μB": {"Cr": 2.39}}, "without_it_on_the_same_k_points": {"sizes_of_spin_moments_μB": {"Cr": 2.39}}, "list_of_orders": [{"order": "spins opposed in all of the Cr–Cr pairs at 3.75 Å and none at 6.64 Å", "energy_meV_per_magnetic_atom": -4.3}, {"order": "spins opposed in all of the Cr–Cr pairs at 3.75 Å and half at 6.64 Å", "energy_meV_per_magnetic_atom": -4.2}, {"order": "the ground state's order (spins opposed in all of the Cr–Cr pairs at 3.75 Å and all at 6.64 Å)", "energy_meV_per_magnetic_atom": -4.2}, {"order": "spins opposed in half of the Cr–Cr pairs at 3.75 Å and half at 6.64 Å", "energy_meV_per_magnetic_atom": -2.1}, {"order": "parallel spins", "energy_meV_per_magnetic_atom": 0}]}, "structure": {"cell": {"a": 7.504, "b": 8.174, "c": 10.475}, "sites": [["Cs", "4e", 0, 0.25, 0.598], ["Pb", "4a", 0, 0, 0], ["Cr", "4c", 0.25, 0.25, 0.25], ["F", "4e", 0, 0.25, 0.2036], ["F", "4e", 0, 0.25, 0.8821], ["F", "16j", 0.2223, 0.0857, 0.3771]], "relaxed_in": "r²SCAN+U (U = 1 eV on Cr)", "starting_structure": "a calculated one from the Alexandria database"}, "ground_state": {"method": "r²SCAN+U", "program": "dft", "energy_above_hull_meV_per_atom": 9}, "notes_on_the_results": {"notes": ["By their coarse meshes of k-points, the list's energies can be several meV off.", "Spins are opposed in all of the Cr–Cr pairs at 3.75 Å. The spins form alternating (101) layers, 3.1 Å apart. The pairs that F bridges at over 140° are Cr–F–Cr at 3.75 Å (151°), all opposed.", "This is the lowest state found from eight collinear starts. The list's distances and energies, per Cr, are from rougher runs with fewer k-points, on the structure relaxed from parallel spins. With the full k-points, and relaxed only where that promised a gain, this state lies 4.1 meV per Cr below parallel spins. Relaxing this order promised next to no gain, so its structure is the one to which the parallel start relaxed. The order that is lowest in the list has no final run to set against this one, so the pattern of the opposed spins is in doubt. The list leaves out further states, from −0.2 up."]}}